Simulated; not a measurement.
{"title": "HF replacing NH₂ on (*N)₃Si(NH₂), with NH₃ as the proton's relay, on amorphous Si₃N₄ with 4.3 NH₂ and 4.3 NH per nm², at site 3", "sort": "exchange of an end group", "process": "chemical etching, by neutral molecules or atoms in a vacuum, with no ions, light or solvent", "equation": "(*N)₃Si(NH₂) + HF(g) + NH₃(g) → (*N)₃SiF + NH₃(g) + NH₃(g)", "notation": "A star marks an atom that is bound to the rest of the solid, a dot a dangling bond, and (g) one molecule or atom in the gas.", "surface": "amorphous Si₃N₄ with 4.3 NH₂ and 4.3 NH per nm². The values are those of this slab's site 3 alone, and a glass's other sites can differ widely, even with the same formula.", "molecules": ["HF, hydrogen fluoride", "NH₃, ammonia"], "series": [{"series": "A molecule breaks one of a surface atom's bonds (the etchant: HF; the surface: amorphous Si₃N₄ with 4.3 NH₂ and 4.3 NH per nm²; the site: 3; the bond: to NH₂; the atom's end groups: (NH₂); the atom's bonds to the solid: 3)", "what_changes": "the proton's relay", "here": "NH₃"}, {"series": "A molecule breaks one of a surface atom's bonds (the etchant: HF; the proton's relay: NH₃; the atom's end groups: (NH₂); the atom's bonds to the solid: 3; the kind of bond: an end group's)", "what_changes": "the surface and its site", "here": "amorphous Si₃N₄ with 4.3 NH₂ and 4.3 NH per nm²; site 3; (*N)₃Si(NH₂); bond to NH₂"}], "method": {"slab": "The slab was cut from a glass that learned NEP potentials quenched from the melt, and that r²SCAN+rVV10 relaxed to zero stress. Its lower part is held, and the cut bonds there are capped with H. The learned PET-MAD-S 1.6 annealed both the glass and the slab's top, and r²SCAN+rVV10 then chose among several forms. For this record DFT relaxed all but the 39 held atoms of the slab's 105 (Si₃₁N₄₆H₂₈), in a periodic cell of 10.73 by 10.87 Å at 87° (1.16 nm²) that is 25 Å high. The cell's sides and the held atoms' places were set beforehand, with our DFT code, another plane-wave PAW code.", "dft": "Plane-wave PAW DFT in VASP 6.6.1, with a cutoff of 500 eV, the Γ point alone, Gaussian smearing of 0.01 eV and a dipole correction. Each gas is one molecule in a box, at the same cutoff. The PAW datasets are VASP's F_GW_new, H_GW, N_GW_new and Si, whose projectors are applied in real space on slabs. Structures were converged on r²SCAN+rVV10's own forces, to 0.03 eV/Å unless a doubt says otherwise, by our optimiser, in which a learned potential only chooses the next point. Each energy is then a single point from a fresh start, with its total moment held at a whole number. Where a closed shell on a slab had orbitals that polarise easily, or a narrow gap, a start with opposed moments was tried too, and a triplet if that won, if the gap was narrow or, in r²SCAN+rVV10, if one atom had filled and empty levels close together. A molecule with a small gap was tried at other total moments. Other methods began from r²SCAN+rVV10's moments, and on a slab kept an open shell's total. The lowest state is given, and that search can miss a lower one. The values in HSE06-D3(BJ), rev-vdW-DF2 and RPBE are such single points on r²SCAN+rVV10's structures, and not those methods' own minima or saddles. RPBE has no dispersion term, so can put a state that dispersion binds, as it does a large adsorbed molecule, far too high. Short launches in RPBE start each run, seed its spins, and print the charges of r²SCAN+rVV10's orbitals, which they then hold still. Their energies and forces, of which VASP can warn, aren't used. HSE06's exact exchange is on VASP's coarser grid (PRECFOCK = Fast), which by an estimate puts about 1% of such cases off by 0.02 to 0.05 eV, or over 10% of a small value.", "search": "Paths were searched with the potential PET-MAD (PET-MAD-S 1.6, learned from r²SCAN without spin), with D3(BJ) added. From 1 choice of reacting atoms it relaxed 295 poses with the bonds half made, tried to climb from 15 of them to saddles, and drove the bonds from 78 other starts, and found 1 path. 2 of the lowest paths were then tried in DFT. The record gives one that runs downhill from the gas if there is one, and otherwise the lowest, preferring those without side reactions. Each saddle has a negative curvature in DFT, and was followed down on both sides. A lower path, or another reaction altogether, may exist. Any barrier between the gas and the path's start wasn't searched for in DFT. Beside those counts, a second search from 24 new starts, with another learned potential, offered DFT one further path. The lowest product was also sought by a second search, from new starts. Adsorbed forms were then sought again, by 350 relaxations on PET-MAD, this time also keeping those in which a proton passes to a base. Some began on the nearby NH₂ groups, which was only tried for hydrogen halides. DFT relaxed 2 of the new forms, which gave the adsorbed complex.", "zero_point_terms": "They are harmonic, from the vibrations of 13 atoms at and around the reacting bonds, with all the others held. DFT's are from central differences of 0.03 Å, which soften the turning of an X–H, so that a free H₂'s or HF's reads up to about 200i cm⁻¹. "}, "known_errors": ["Where 17 saddles from the same search were set against experiments, mostly for small molecules on silicon and metals, r²SCAN+rVV10's energy from the gas was off by 0.38 eV on average (70% of their mean size), and too low in 16. Against seven measured activation energies of eliminations from silanes, halodisilanes and germanes in the gas, r²SCAN+rVV10 with zero-point terms was off by 0.18 eV on average (8%), and missed our mark on the changes between like reactions (0.28 eV off, or about 100% of their mean size). On those molecules ωB97M-V (7%) and CCSD(T) (5%) met our marks. The highest step of one atom's removal didn't predict the measured activation energies of eight whole etches of Si and SiO₂, and missed our mark. Three of those, all by halogens or their atoms, had a stage for which no path to a stable product was found, and the other five were off by 0.8 eV on average (about 80%). These checks, and any counts of repeated searches, are from calculations in our DFT code, another code. The quickest 26 of 28 steps that were searched afresh in both codes had the same sort of outcome, though in one a search found only a part of the path. Their r²SCAN+rVV10 barriers and other energies differed by a mean 0.018 eV (under 2%), and by at most 0.05 eV but for two reaction energies (0.13 and 0.28 eV), whose searches probably found different products. The other 2 weren't compared.", "In a random 44 steps with a whole barrier, a harder search from another seed moved that by a mean 0.04 eV (3%), and lowered no highest saddle by over 0.05 eV, but in two it found only a barrier 0.3 or 0.5 eV (5 or 48%) higher. Of eight with a partial or stray path, it lowered one by 1.05 eV (75% of those barriers' mean). Of 11 with no barrier, it gave a saddle in one. ", "Energies are electronic ones, extrapolated to no smearing, with no zero-point, thermal or entropy terms and no spin–orbit coupling. They hold for this slab and coverage, and the slab's size wasn't varied for this case.", "A lower adsorbed form may still lie nearby. "], "doubts": ["This is one patch of 1.2 nm² of one glass, whose sites differ from each other and from other patches'. Its top has tetrahedra that share an edge, which may be unusually reactive.", "Some of these results are doubtful; see the notes after them."], "reacting_bonds": {"mechanism_searched": "The reacting Si atom gains F, and the N atom from which it parts gains H. The proton goes by way of NH₃, which takes it and gives up one of its own.", "site_and_mechanism": "by a relay", "bonds_to_form": ["Si63–F106", "N108–H107", "N97–H109"], "bonds_to_break": ["F106–H107", "N108–H109", "Si63–N97"]}, "outcome": "Two saddles were found on the path.", "values": [{"quantity": "barrier", "definition": "The energy of saddle 1 less that of the adsorbed complex. It's the path's largest rise from a minimum to a later saddle. The path itself starts 0.28 eV above the latter, and no barrier between those two was calculated.", "eV": {"r²SCAN+rVV10": 1.36, "HSE06-D3(BJ)": 1.48, "rev-vdW-DF2": 1.34, "RPBE": 1.41}, "agreement": "The slab's 3 methods with dispersion span 0.14 eV, or 10% of r²SCAN+rVV10's value.", "zero_point_term_to_add_eV": {"r²SCAN+rVV10": -0.06}}, {"quantity": "saddle's energy from the gas", "definition": "The energy of saddle 1 less that of the reactants apart. It's negative where the saddle lies below the gas's level.", "eV": {"r²SCAN+rVV10": -0.33, "HSE06-D3(BJ)": -0.11, "rev-vdW-DF2": -0.28, "RPBE": 0.67}, "agreement": "The slab's 3 methods with dispersion agree on the sign, and span 0.22 eV, or 67% of r²SCAN+rVV10's value. RPBE, without dispersion, has the opposite sign to r²SCAN+rVV10.", "zero_point_term_to_add_eV": {"r²SCAN+rVV10": 0.17}}, {"quantity": "reverse barrier", "definition": "The energy of saddle 1 less that of the path's end. It's the largest such rise on the way back from the path's end.", "eV": {"r²SCAN+rVV10": 1.4, "HSE06-D3(BJ)": 1.5, "rev-vdW-DF2": 1.32, "RPBE": 1.92}, "agreement": "The slab's 3 methods with dispersion span 0.18 eV, or 13% of r²SCAN+rVV10's value.", "zero_point_term_to_add_eV": {"r²SCAN+rVV10": -0.02}}, {"quantity": "adsorption energy", "definition": "The energy of the adsorbed complex less that of the reactants apart. It's negative where the gas binds, before it reacts. Only places near the reacting sites were searched.", "eV": {"r²SCAN+rVV10": -1.69, "HSE06-D3(BJ)": -1.59, "rev-vdW-DF2": -1.62, "RPBE": -0.74}, "agreement": "The slab's 3 methods with dispersion agree on the sign, and span 0.10 eV, or 6% of r²SCAN+rVV10's value. RPBE, without dispersion, has the same sign as r²SCAN+rVV10.", "zero_point_term_to_add_eV": {"r²SCAN+rVV10": 0.23}}, {"quantity": "reaction energy", "definition": "The energy of the products apart less that of the reactants apart. It's negative where the step releases energy. The surface after was relaxed from this path's end, and may not be in its lowest form.", "eV": {"r²SCAN+rVV10": -1.06, "HSE06-D3(BJ)": -0.95, "rev-vdW-DF2": -0.98, "RPBE": -1.18}, "agreement": "The slab's 3 methods with dispersion agree on the sign, and span 0.11 eV, or 10% of r²SCAN+rVV10's value. RPBE, without dispersion, has the same sign as r²SCAN+rVV10.", "zero_point_term_to_add_eV": {"r²SCAN+rVV10": 0.04}}, {"quantity": "reaction energy before anything leaves", "definition": "The energy of the path's end less that of the reactants apart.", "eV": {"r²SCAN+rVV10": -1.73, "HSE06-D3(BJ)": -1.61, "rev-vdW-DF2": -1.6, "RPBE": -1.25}, "agreement": "The slab's 3 methods with dispersion agree on the sign, and span 0.13 eV, or 8% of r²SCAN+rVV10's value. RPBE, without dispersion, has the same sign as r²SCAN+rVV10.", "zero_point_term_to_add_eV": {"r²SCAN+rVV10": 0.19}}, {"quantity": "desorption energy of what leaves", "definition": "The energy of the products apart less that of the path's end. It includes the surface's relaxation afterwards, and no barrier to it was searched for.", "eV": {"r²SCAN+rVV10": 0.67, "HSE06-D3(BJ)": 0.66, "rev-vdW-DF2": 0.62, "RPBE": 0.08}, "agreement": "The slab's 3 methods with dispersion agree on the sign, and span 0.05 eV, or 7% of r²SCAN+rVV10's value. RPBE, without dispersion, has the same sign as r²SCAN+rVV10.", "zero_point_term_to_add_eV": {"r²SCAN+rVV10": -0.15}}], "rate_constants": {"about": "log₁₀ of rates in s⁻¹ over one saddle at one site, by harmonic transition-state theory. Each takes its method's energies, and r²SCAN+rVV10's quantum vibrations of the atoms that the zero-point terms cover, with those under 50 cm⁻¹ raised to that. The spread is that of the methods with dispersion. It isn't the whole error, since tunnelling, other paths, anharmonic motion and the other atoms' entropy are left out. None is given where a barrier is too low for the theory, or from a molecule that the method binds by under 3kT. They haven't been checked against measurements, and aren't rates of growth or etching.", "tables": [{"of": "From the adsorbed complex over saddle 1. The molecule can desorb instead, so this doesn't rank gases by how readily they react. ", "rates": [{"celsius": 25, "log10_per_second": {"r²SCAN+rVV10": -9.5, "HSE06-D3(BJ)": -11.6, "rev-vdW-DF2": -9.2, "RPBE": -10.3}, "spread_in_decades": 2.4}, {"celsius": 250, "log10_per_second": {"r²SCAN+rVV10": 0.1, "HSE06-D3(BJ)": -1.1, "rev-vdW-DF2": 0.3, "RPBE": -0.4}, "spread_in_decades": 1.4}, {"celsius": 600, "log10_per_second": {"r²SCAN+rVV10": 5.2, "HSE06-D3(BJ)": 4.5, "rev-vdW-DF2": 5.3, "RPBE": 4.9}, "spread_in_decades": 0.8}]}, {"of": "Backwards from the path's end over saddle 1. The molecule can desorb instead, so this doesn't rank gases by how readily they react.", "rates": [{"celsius": 25, "log10_per_second": {"r²SCAN+rVV10": -12.6, "HSE06-D3(BJ)": -14.3, "rev-vdW-DF2": -11.2, "RPBE": null}, "spread_in_decades": 3.1}, {"celsius": 250, "log10_per_second": {"r²SCAN+rVV10": -3.0, "HSE06-D3(BJ)": -4.0, "rev-vdW-DF2": -2.3, "RPBE": null}, "spread_in_decades": 1.7}, {"celsius": 600, "log10_per_second": {"r²SCAN+rVV10": 2.0, "HSE06-D3(BJ)": 1.4, "rev-vdW-DF2": 2.4, "RPBE": null}, "spread_in_decades": 1.0}]}]}, "notes": ["A separate search over sites and conformers found no product of this equation alone that lies more than 0.05 eV below this path's."], "states": {"about": "All of these are r²SCAN+rVV10's, unless a key names another method. An atom's number is its place in the cell, and a bonded neighbour is any atom within about 1.3 times the sum of the covalent radii, which at a saddle can be a mere contact. Energies count from the surface before the step, with any arriving gas far away. An imaginary wavenumber is from DFT's curvature along a direction that the optimiser's model gave, so its size is roughly a lower limit. Stiff vibrations are the harmonic ones above 1300 cm⁻¹, of the atoms around the reacting bonds alone. A slab's gap and edges are those of the whole thin slab at its k-points, surface states and underside included, so they aren't the material's own. Where a molecule has no bound empty level, its LUMO is a state of its box. The dipole is the whole cell's, and is positive where its positive end is on top. Bader's charges are from VASP's smooth valence density, in basins that critic2 found, and in tests lay up to 0.23 e from those of our DFT code (about 6% of Si's, and 10% of H's). ", "in_order": [{"state": "the surface before the step", "is": "a minimum", "lengths_Å": {"Si63–N97": 1.72}, "stiff_vibrations_per_cm": [1545, 3506, 3606], "bonded_neighbours_Å": {"Si63": "N97 1.72, N66 1.75, N53 1.77, N45 1.77", "N97": "H98 1.01, H99 1.01, Si63 1.72"}, "bader_charges_e": {"Si63": 3.08, "N97": -1.66}, "gap_eV": {"r²SCAN+rVV10": 3.74, "HSE06-D3(BJ)": 4.34}, "band_edges_from_the_vacuum_eV": {"r²SCAN+rVV10": {"highest_filled": -4.52, "lowest_empty": -0.78}, "HSE06-D3(BJ)": {"highest_filled": -5.17, "lowest_empty": -0.83}}, "dipole_e_Å": 0.48}, {"state": "the first arriving gas", "is": "a molecule of HF", "lengths_Å": {"F106–H107": 0.92}, "stiff_vibrations_per_cm": [4055], "bonded_neighbours_Å": {"F106": "H107 0.92", "H107": "F106 0.92"}, "bader_charges_e": {"F106": -0.77, "H107": 0.77}, "homo_lumo_gap_eV": {"r²SCAN+rVV10": 9.72, "HSE06-D3(BJ)": 10.73}}, {"state": "the second arriving gas", "is": "a molecule of NH₃", "lengths_Å": {"N108–H109": 1.01}, "stiff_vibrations_per_cm": [1663, 1665, 3449, 3570, 3574], "bonded_neighbours_Å": {"N108": "H110 1.01, H109 1.01, H111 1.01", "H109": "N108 1.01"}, "bader_charges_e": {"N108": -1.23, "H109": 0.41}, "homo_lumo_gap_eV": {"r²SCAN+rVV10": 6.21, "HSE06-D3(BJ)": 6.75}}, {"state": "the adsorbed complex", "is": "a minimum off the path, the lowest that was found with the gas whole, which may lie at another site", "energy_eV": -1.69, "lengths_Å": {"N108–H107": 3.26, "F106–H107": 1.06, "N108–H109": 1.02, "N108–Si69": 2.01, "H107–N97": 1.41}, "bonded_neighbours_Å": {"Si69": "N72 1.76, N70 1.79, N57 1.82, N50 1.87, N108 2.01", "N97": "H98 1.02, H99 1.02, Si63 1.79", "F106": "H107 1.06", "H107": "F106 1.06", "N108": "H110 1.01, H109 1.02, H111 1.03, Si69 2.01", "H109": "N108 1.02"}, "bader_charges_e": {"Si69": 3.08, "N97": -1.57, "F106": -0.82, "H107": 0.68, "N108": -1.44, "H109": 0.49, "sum over the atoms from the gas": -0.13}, "gap_eV": {"r²SCAN+rVV10": 3.6, "HSE06-D3(BJ)": 4.19}, "dipole_e_Å": 0.56, "other_bonds_since_the_reactants": "Si69–N108 formed"}, {"state": "the path's start", "is": "a minimum", "energy_eV": -1.41, "lengths_Å": {"Si63–F106": 3.7, "N108–H107": 1.34, "N97–H109": 4.77, "F106–H107": 1.1, "N108–H109": 1.01, "Si63–N97": 1.73}}, {"state": "saddle 1", "is": "a saddle", "energy_eV": -0.33, "lengths_Å": {"Si63–F106": 1.83, "N108–H107": 1.02, "N97–H109": 1.41, "F106–H107": 2.12, "N108–H109": 1.2, "Si63–N97": 1.84}, "angles_deg": {"H107–F106–Si63": 107, "N97–Si63–F106": 78, "F106–H107–N108": 119, "H109–N108–H107": 101, "N108–H109–N97": 163, "Si63–N97–H109": 105}, "imaginary_wavenumber_per_cm": 449, "bonded_neighbours_Å": {"Si63": "N66 1.79, N45 1.79, N97 1.84, N53 1.93, F106 1.83", "N97": "H99 1.02, H98 1.02, Si63 1.84", "F106": "Si63 1.83", "H107": "N108 1.02", "N108": "H111 1.01, H107 1.02, H110 1.06, H109 1.20", "H109": "N108 1.20"}, "bader_charges_e": {"Si63": 3.1, "N97": -1.54, "F106": -0.88, "H107": 0.5, "N108": -1.34, "H109": 0.53}, "gap_eV": {"r²SCAN+rVV10": 3.29, "HSE06-D3(BJ)": 3.74}, "dipole_e_Å": 0.98}, {"state": "intermediate 1", "is": "a minimum", "energy_eV": -0.62, "lengths_Å": {"Si63–F106": 1.76, "N108–H107": 1.02, "N97–H109": 1.05, "F106–H107": 2.38, "N108–H109": 1.8, "Si63–N97": 1.94}}, {"state": "saddle 2", "is": "a saddle", "energy_eV": -0.39, "lengths_Å": {"Si63–F106": 1.67, "N108–H107": 1.02, "N97–H109": 1.02, "F106–H107": 2.25, "N108–H109": 2.04, "Si63–N97": 2.44}, "angles_deg": {"H107–F106–Si63": 130, "N97–Si63–F106": 68, "F106–H107–N108": 127, "H109–N108–H107": 88, "N108–H109–N97": 154, "Si63–N97–H109": 112}, "bonded_neighbours_Å": {"Si63": "F106 1.67, N66 1.77, N45 1.80, N53 1.81", "N97": "H99 1.01, H98 1.02, H109 1.02", "F106": "Si63 1.67", "H107": "N108 1.02", "N108": "H111 1.01, H107 1.02, H110 1.02", "H109": "N97 1.02"}, "bader_charges_e": {"Si63": 3.07, "N97": -1.35, "F106": -0.88, "H107": 0.44, "N108": -1.28, "H109": 0.49}, "gap_eV": {"r²SCAN+rVV10": 3.57, "HSE06-D3(BJ)": 4.23}, "dipole_e_Å": 0.49}, {"state": "the path's end", "is": "a minimum", "energy_eV": -1.73, "lengths_Å": {"Si63–F106": 1.61, "N108–H107": 1.01, "N97–H109": 1.03, "F106–H107": 2.47, "N108–H109": 2.11, "Si63–N97": 4.09}, "bonded_neighbours_Å": {"Si63": "F106 1.61, N66 1.73, N53 1.73, N45 1.75", "N97": "H99 1.01, H98 1.02, H109 1.03", "F106": "Si63 1.61", "H107": "N108 1.01", "N108": "H111 1.01, H107 1.01, H110 1.02", "H109": "N97 1.03"}, "bader_charges_e": {"Si63": 3.13, "N97": -1.28, "F106": -0.87, "H107": 0.4, "N108": -1.26, "H109": 0.49}, "gap_eV": {"r²SCAN+rVV10": 3.8, "HSE06-D3(BJ)": 4.43}, "dipole_e_Å": 0.33}, {"state": "the surface after the step", "is": "a minimum", "lengths_Å": {"Si63–F106": 1.61}, "bonded_neighbours_Å": {"Si63": "F106 1.61, N53 1.74, N66 1.74, N45 1.75", "F106": "Si63 1.61"}, "bader_charges_e": {"Si63": 3.13, "F106": -0.87}, "gap_eV": {"r²SCAN+rVV10": 3.86, "HSE06-D3(BJ)": 4.51}, "band_edges_from_the_vacuum_eV": {"r²SCAN+rVV10": {"highest_filled": -4.72, "lowest_empty": -0.86}, "HSE06-D3(BJ)": {"highest_filled": -5.37, "lowest_empty": -0.86}}, "dipole_e_Å": 0.34}, {"state": "the first leaving gas", "is": "a molecule of NH₃", "lengths_Å": {"N97–H109": 1.01}, "stiff_vibrations_per_cm": [1662, 1663, 3445, 3567, 3568], "bonded_neighbours_Å": {"N97": "H98 1.01, H99 1.01, H109 1.01", "H109": "N97 1.01"}, "bader_charges_e": {"N97": -1.19, "H109": 0.39}, "homo_lumo_gap_eV": {"r²SCAN+rVV10": 6.21, "HSE06-D3(BJ)": 6.76}}, {"state": "the second leaving gas", "is": "a molecule of NH₃", "lengths_Å": {"N108–H107": 1.01}, "stiff_vibrations_per_cm": [1661, 1662, 3443, 3564, 3565], "bonded_neighbours_Å": {"H107": "N108 1.01", "N108": "H111 1.01, H110 1.01, H107 1.01"}, "bader_charges_e": {"H107": 0.39, "N108": -1.2}, "homo_lumo_gap_eV": {"r²SCAN+rVV10": 6.21, "HSE06-D3(BJ)": 6.76}}]}, "structures": {"about": "Positions in Å of the reacting groups and the atoms that hold them, with the vacuum along +z. The minima and saddles are r²SCAN+rVV10's. The slab is periodic in its plane, so two bonded atoms may be printed a cell apart.", "the path's start": "N45 2.30 5.34 11.29; N53 -0.22 4.11 11.78; Si63 1.43 4.25 12.38; N66 2.22 2.70 12.58; N97 1.30 4.82 14.01; H98 2.20 4.82 14.50; H99 0.88 5.74 14.10; F106 4.04 4.36 15.01; H107 3.87 3.37 15.45; N108 3.71 2.11 15.86; H109 3.87 1.98 16.86; H110 2.74 1.81 15.63; H111 4.36 1.52 15.36", "saddle 1": "N45 2.28 5.37 11.27; N53 -0.13 4.12 11.87; Si63 1.63 4.38 12.61; N66 2.20 2.69 12.68; N97 0.88 5.18 14.09; H98 1.40 6.04 14.22; H99 -0.10 5.42 13.99; F106 3.12 4.81 13.59; H107 2.95 3.81 15.46; N108 2.03 3.72 15.89; H109 1.37 4.45 15.19; H110 1.63 2.77 15.69; H111 2.07 3.93 16.88", "saddle 2": "N45 2.25 5.35 11.22; N53 -0.14 4.13 11.90; Si63 1.55 4.32 12.51; N66 2.19 2.67 12.61; N97 0.39 5.33 14.40; H98 0.74 6.26 14.19; H99 -0.62 5.39 14.45; F106 2.62 4.90 13.65; H107 2.88 4.36 15.81; N108 2.16 4.08 16.47; H109 0.80 5.05 15.29; H110 1.75 3.23 16.08; H111 2.60 3.84 17.35", "the path's end": "N45 2.29 5.34 11.27; N53 -0.22 4.13 11.85; Si63 1.44 4.24 12.32; N66 2.20 2.70 12.57; N97 -0.62 5.31 15.69; H98 -0.44 6.01 14.97; H99 -1.12 5.76 16.44; F106 1.46 4.95 13.77; H107 2.76 4.73 15.86; N108 2.18 4.15 16.46; H109 0.30 5.03 16.05; H110 1.96 3.31 15.93; H111 2.74 3.88 17.26"}, "notes_on_the_results": {"doubts": ["In the adsorbed complex a molecule is bonded to Si69, away from the reacting bond. The gas binds there by 1.69 eV in r²SCAN+rVV10, so much of a barrier that counts from there may be its release."]}, "run_times": ["search for the step's paths with the learned potential PET-MAD and D3(BJ), 2 runs (111 atoms): 16,457 to 26,989 s each on 16 vCPUs (AMD EPYC).", "starts for a second search with the learned potential PET-MAD and D3(BJ), 2 runs (111 atoms): 442 to 451 s each on 8 vCPUs (AMD EPYC).", "searches for saddles and their ends with a learned potential, and not DFT, 2 runs (111 atoms): 178 to 195 s each on one shared H100.", "search for the lowest product with the learned potential PET-MAD and D3(BJ), 2 runs (107 to 111 atoms): 332 to 423 s each on 16 vCPUs (AMD EPYC, Intel Xeon).", "r²SCAN+rVV10 relaxation in VASP, with the learned potential PET-MAD choosing the steps, 24 runs (103 to 111 atoms): 159 to 527 s each on 32 vCPUs (AMD EPYC, Intel Xeon).", "r²SCAN+rVV10 single point in VASP, after a rough start in RPBE, 28 runs (103 to 111 atoms): 150 to 265 s each on 32 vCPUs (AMD EPYC, Intel Xeon).", "r²SCAN+rVV10 relaxation of a molecule in VASP, with the learned potential PET-MAD choosing the steps, 8 runs (2 to 4 atoms): 74 to 112 s each on 8 vCPUs (AMD EPYC, Intel Xeon).", "r²SCAN+rVV10 single point of a molecule in VASP, after a rough start in RPBE, 8 runs (2 to 4 atoms): 94 to 105 s each on 8 vCPUs (AMD EPYC, Intel Xeon).", "first guesses at the step's saddles with the learned potential PET-MAD and D3(BJ) (107 atoms): 520 s on 16 vCPUs (AMD EPYC).", "relaxations with a learned potential, and not DFT (103 atoms): 23 s on one shared H100.", "checks of the proposed structures with the learned potential PET-MAD and D3(BJ) (107 atoms): 50 s on 8 vCPUs (AMD EPYC).", "rev-vdW-DF2 single point of a molecule in VASP, after a rough start in RPBE, 6 runs (2 to 4 atoms): 27 to 40 s each on 8 vCPUs (AMD EPYC).", "RPBE single point of a molecule in VASP, after a rough start in RPBE, 6 runs (2 to 4 atoms): 16 to 22 s each on 8 vCPUs (AMD EPYC).", "HSE06-D3(BJ) single point of a molecule in VASP, after a rough start in RPBE, 6 runs (2 to 4 atoms): 25 to 34 s each on 8 vCPUs (AMD EPYC).", "rev-vdW-DF2 single point in VASP, after a rough start in RPBE, 9 runs (103 to 111 atoms): 107 to 222 s each on 16 vCPUs (AMD EPYC, Intel Xeon).", "RPBE single point in VASP, after a rough start in RPBE, 9 runs (103 to 111 atoms): 90 to 187 s each on 16 vCPUs (AMD EPYC, Intel Xeon).", "HSE06-D3(BJ) single point in VASP, after a rough start in RPBE, 9 runs (103 to 111 atoms): 155 to 270 s each on 32 vCPUs (AMD EPYC, Intel Xeon).", "r²SCAN+rVV10 force constants by finite differences in VASP, 9 runs (103 to 111 atoms): 1,054 to 4,563 s each on 32 vCPUs (AMD EPYC).", "r²SCAN+rVV10 force constants by finite differences in VASP, 6 runs (2 to 4 atoms): 263 to 481 s each on 8 vCPUs (AMD EPYC).", "single points on a second search's paths with the learned potential PET-MAD and D3(BJ) (111 atoms): 114 s on 4 vCPUs (AMD EPYC).", "r²SCAN+rVV10 search for saddles and their ends in VASP, with the learned potential PET-MAD choosing the steps (111 atoms): 5,352 s on 32 vCPUs (AMD EPYC).", "search for adsorbed complexes with the learned potential PET-MAD and D3(BJ), 3 runs (111 atoms): 966 to 1,032 s each on 16 vCPUs (AMD EPYC, Intel Xeon)."]}